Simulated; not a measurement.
{"material": "amorphous B₆₂N₂₉C₉ at 3.236 g/cm³", "family": "covalent amorphous films", "design": {"base": "B", "second": "N", "second_percent": 29, "third": "C", "third_percent": 9, "fourth": null, "fourth_percent": 0, "packing": 102}, "nominal_atomic_percent": {"B": 62.0, "C": 9.0, "N": 29.0}, "method": "One cell of this glass, which learned potentials quenched from the melt and DFT then relaxed. One cell's values scatter about the glass's. Springs hindered gas molecules from forming while it was hot, and where there is Si they also hinder any O from bonding to C or H. The density is an input. So fast a quench leaves far more dangling bonds than a real film has, and the composition may really crystallise or unmix. VASP then calculated the cells in r²SCAN+rVV10 at one k-point, without spin. A cell counts as relaxed if no force is over 0.15 eV/Å. A learned potential proposes how the ions follow a strain or a field, and directions in which it slides are pinned. That can leave one cell's modulus a fifth too high. The moduli are Voigt's averages, an upper bound. Neighbours are counted within 0.4 Å of the sum of their covalent radii but not across four-membered rings, and their means are over the atoms other than hydrogen. The mean bond length averages each kind of bond's median, and leaves out bonds to hydrogen. The formation energy is from the elements' crystals and molecules, whose runs had their own cutoff and k-meshes, with no correction. The electrons' responses are plain r²SCAN's. The spectrum is of independent electrons on a finer mesh, with the empty bands raised by HSE06's shift. The index is at 633 nm, from ε∞ in a finite field, with that spectrum's dispersion. A defect's absorption can pull a cell's index below √ε∞.", "check_against_measurements": {"summary": "Against measurements on deposited films, at their measured densities, this method's mean error, and its root-mean-square error in a change, were: Young's modulus 15% high and 31% (9 cases, and 4 with no value); index 31% high and 76% (10 cases, and 7 with no value); dielectric constant κ 4% low and 23% (13 cases, and 1 with no value). Over amorphous materials of all sorts, they were 1% high and 2% for 50 bond lengths, and 1% high and 13% for 53 coordination numbers. The index did no better than predicting no change. No formation energy or thermal conductivity was compared.", "properties": {"Young's modulus": {"bar": "missed, with an error in a change of 31%, against a bar of 22% and 143% for predicting no change", "least_change_taken_as_resolved": "37%"}, "dielectric constant κ": {"bar": "missed, with an error in a change of 23%, against a bar of 15% and 40% for predicting no change", "least_change_taken_as_resolved": "27%"}, "mean bond length": {"bar": "missed, with an error in a change of 2.7% among films, against a bar of 2% and 22% for predicting no change", "least_change_taken_as_resolved": "4%"}, "mean coordination number": {"bar": "missed, with an error in a change of 13% (15% among films), against a bar of 10% and 69% for predicting no change", "least_change_taken_as_resolved": "17%"}}, "failed": {"refractive index": "an error in a change of 76%, against a bar of 3.5% and 18% for predicting no change"}}, "atoms_in_the_cell": {"B": 61, "C": 9, "N": 29}, "density_g_per_cm3": 3.236, "youngs_modulus_gpa": 677.475, "mean_coordination": 4.606, "mean_bond_length_angstrom": 1.638, "formation_energy_ev_per_atom": -0.312, "pressure_gpa": 24.284, "bulk_modulus_gpa": 379.473, "shear_modulus_gpa": 281.706, "failures": [], "structure_from_the_learned_potential": {"cubic_cell_side_angstrom": 8.445, "positions_angstrom": {"B": [[3.757, 0.345, 7.407], [1.285, 7.724, 1.633], [7.923, 3.151, 2.369], [5.234, 4.019, 6.229], [7.145, 2.573, 5.538], [7.189, 7.858, 7.145], [4.582, 1.326, 6.108], [1.087, 5.573, 3.59], [0.727, 4.161, 7.192], [2.617, 4.478, 8.081], [7.18, 0.272, 4.236], [4.336, 1.918, 3.717], [6.318, 2.01, 4.145], [1.834, 7.843, 7.178], [0.718, 1.826, 2.126], [4.907, 8.226, 3.003], [6.153, 3.099, 1.738], [6.239, 1.06, 5.552], [0.17, 5.029, 4.85], [5.721, 8.006, 4.622], [7.474, 3.352, 4.005], [8.053, 0.359, 8.385], [7.791, 1.926, 1.14], [1.178, 5.163, 1.779], [3.262, 6.67, 0.6], [5.72, 0.706, 7.221], [2.397, 4.297, 6.262], [1.029, 6.189, 7.825], [3.871, 3.278, 1.73], [6.66, 2.934, 7.908], [2.531, 1.697, 5.381], [1.028, 3.075, 0.956], [7.59, 1.096, 6.837], [7.467, 4.894, 0.608], [7.606, 0.009, 2.508], [1.945, 6.419, 5.045], [5.045, 4.841, 0.071], [1.914, 4.161, 3.033], [5.883, 1.341, 1.173], [0.354, 2.842, 5.11], [8.129, 7.115, 5.871], [3.786, 8.157, 4.535], [4.258, 2.482, 8.047], [0.474, 0.945, 5.757], [1.174, 0.172, 3.979], [0.903, 2.81, 3.475], [2.105, 1.932, 7.406], [4.759, 6.793, 6.848], [4.343, 5.756, 4.791], [5.635, 7.228, 0.682], [6.925, 5.124, 6.702], [3.344, 7.326, 3.029], [2.148, 2.734, 2.252], [2.809, 5.072, 3.893], [6.435, 7.456, 3.299], [4.972, 3.437, 3.844], [7.558, 6.581, 2.289], [5.011, 5.481, 2.401], [7.972, 6.864, 8.257], [3.507, 0.666, 1.351], [6.682, 5.053, 4.31]], "C": [[8.038, 2.106, 8.041], [3.479, 1.901, 2.346], [0.682, 0.348, 2.546], [0.931, 2.812, 7.916], [5.312, 5.339, 7.09], [1.287, 1.736, 4.547], [0.851, 7.786, 0.095], [8.151, 5.243, 7.729], [2.916, 2.875, 6.273]], "N": [[5.628, 1.839, 8.207], [1.172, 6.744, 6.346], [7.203, 0.608, 1.207], [7.453, 5.768, 5.416], [6.638, 3.541, 6.531], [0.887, 4.077, 5.751], [0.075, 4.215, 1.464], [1.761, 0.744, 6.523], [4.735, 7.148, 5.33], [3.793, 1.13, 4.875], [7.052, 6.512, 0.915], [0.62, 6.399, 2.398], [5.011, 3.937, 2.462], [6.29, 3.986, 0.51], [5.732, 7.707, 7.633], [4.305, 2.782, 6.545], [4.68, 6.057, 0.985], [2.806, 7.697, 1.653], [3.806, 3.774, 0.283], [2.085, 5.594, 0.407], [3.267, 1.329, 8.347], [2.993, 5.366, 5.356], [6.438, 5.91, 3.094], [2.401, 7.655, 4.258], [3.896, 5.934, 3.32], [3.39, 7.376, 7.588], [4.975, 0.164, 1.519], [8.424, 8.235, 4.896], [5.264, 4.535, 4.799]]}}, "structure_relaxed_by_dft": {"cubic_cell_side_angstrom": 8.445, "positions_angstrom": {"B": [[3.439, 0.368, 7.278], [1.24, 7.681, 1.656], [7.854, 3.1, 2.364], [5.234, 4.049, 6.223], [7.125, 2.543, 5.565], [7.039, 7.871, 7.007], [4.694, 1.435, 6.019], [1.072, 5.597, 3.613], [0.703, 4.194, 7.166], [2.582, 4.464, 8.076], [7.206, 0.247, 4.295], [4.533, 1.858, 3.637], [6.37, 1.862, 4.064], [1.787, 7.725, 7.265], [0.769, 1.824, 2.118], [4.978, 8.325, 2.917], [6.13, 3.071, 1.749], [6.368, 1.023, 5.699], [0.093, 4.9, 4.757], [6.166, 7.749, 5.225], [7.544, 3.299, 4.048], [8.015, 0.245, 8.303], [7.879, 1.885, 1.095], [1.144, 5.137, 1.786], [3.236, 6.67, 0.624], [5.363, 0.669, 7.282], [2.405, 4.335, 6.253], [0.999, 6.149, 7.863], [3.82, 3.332, 1.738], [6.63, 2.953, 7.892], [2.752, 2.025, 5.023], [0.913, 3.028, 0.952], [7.824, 1.219, 6.784], [7.425, 4.884, 0.613], [7.607, 0.068, 2.506], [1.967, 6.439, 5.044], [5.027, 4.847, 0.076], [1.932, 4.157, 3.039], [5.852, 1.353, 1.149], [0.424, 2.765, 5.178], [8.152, 7.048, 5.794], [3.832, 8.171, 4.558], [4.253, 2.501, 8.038], [0.717, 0.848, 5.787], [1.248, 0.19, 3.973], [0.842, 2.814, 3.477], [2.132, 1.946, 7.36], [4.664, 6.78, 6.892], [4.364, 5.795, 4.794], [5.582, 7.237, 0.68], [6.912, 5.112, 6.697], [3.329, 7.386, 3.052], [2.178, 2.722, 2.351], [2.751, 5.172, 3.907], [6.373, 7.522, 3.381], [4.871, 3.49, 3.818], [7.516, 6.579, 2.287], [4.975, 5.52, 2.409], [7.899, 6.84, 8.233], [3.485, 0.688, 1.309], [6.667, 5.041, 4.283]], "C": [[8.052, 2.214, 8.04], [3.5, 1.896, 2.338], [0.692, 0.355, 2.537], [1.006, 2.885, 7.912], [5.29, 5.349, 7.095], [1.384, 1.722, 4.534], [0.78, 7.712, 0.119], [8.12, 5.249, 7.733], [2.959, 2.916, 6.191]], "N": [[5.604, 1.826, 8.192], [1.139, 6.701, 6.343], [7.209, 0.615, 1.161], [7.453, 5.722, 5.39], [6.641, 3.553, 6.518], [0.882, 4.057, 5.744], [0.029, 4.199, 1.482], [1.943, 0.606, 6.641], [4.784, 7.189, 5.371], [3.904, 1.148, 4.845], [7.0, 6.515, 0.909], [0.576, 6.394, 2.398], [4.965, 3.974, 2.459], [6.25, 3.978, 0.51], [5.643, 7.725, 7.649], [4.351, 2.817, 6.543], [4.642, 6.058, 0.991], [2.78, 7.701, 1.668], [3.779, 3.783, 0.278], [2.032, 5.559, 0.445], [3.24, 1.385, 8.334], [3.015, 5.414, 5.381], [6.4, 5.956, 3.108], [2.448, 7.704, 4.294], [3.883, 5.997, 3.331], [3.312, 7.325, 7.619], [4.953, 0.147, 1.456], [0.056, 8.206, 4.892], [5.254, 4.534, 4.781]]}}, "run_times": ["melt and quenches on learned NEPs in LAMMPS, and an anneal on PET-MAD-S 1.6, 6 runs (99 to 101 atoms): 3,441 to 6,813 s each on 4 vCPUs (AMD EPYC, Intel Xeon).", "r²SCAN+rVV10 relaxation in VASP, 6 runs (99 to 101 atoms): 311 to 692 s each on 16 vCPUs (AMD EPYC, Intel Xeon).", "r²SCAN response to a field in VASP, with no result: 1,878 s on 16 vCPUs (AMD EPYC).", "r²SCAN+rVV10 elastic constants in VASP, 5 runs (99 to 101 atoms): 433 to 1,294 s each on 16 vCPUs (AMD EPYC, Intel Xeon).", "HSE06 levels in VASP, 4 runs (99 to 101 atoms): 45 to 54 s each on 16 vCPUs (AMD EPYC, Intel Xeon).", "r²SCAN optical spectrum in VASP, 4 runs (99 to 101 atoms): 162 to 211 s each on 16 vCPUs (AMD EPYC, Intel Xeon).", "r²SCAN response to a field in VASP, 3 runs (99 to 101 atoms): 348 to 476 s each on 16 vCPUs (AMD EPYC, Intel Xeon).", "r²SCAN+rVV10 force constants in VASP, with no result, 2 runs: 286 to 374 s each on 16 vCPUs (AMD EPYC).", "r²SCAN+rVV10 elastic constants in VASP, with no result: 173 s on 16 vCPUs (Intel Xeon).", "r²SCAN+rVV10 force constants in VASP (99 atoms): 458 s on 16 vCPUs (AMD EPYC)."]}